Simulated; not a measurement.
{"formula": "RbKNa2Se2", "space_group": "P4mm", "property": "refractive index and optical absorption", "method": {"name": "r²SCAN+rVV10 by independent particles, moved to HSE06's gap, without excitons, local fields, phonons or spin–orbit coupling", "program": "dft", "known_error": "In our tests on 54 crystals with direct gaps over 1.2 eV, it missed the refractive index measured below the gap by 3% on average, while Abbe numbers were about a quarter too high, and absorption near the edge was often only half the measured."}, "notes": ["The onsets share the error of HSE06's gap. In our tests on 150 semiconductors to which it gave 1 to 4 eV, HSE06 missed the measured gap by 0.3 eV on average, and was up to about 1 eV too narrow in ionic ones.", "The remaining notes are on the crystal's structure and ground state.", "The gap in r²SCAN+rVV10 is typically 20 to 30% too narrow, by our tests."], "caution": "Some of these results are doubtful; see the notes after them.", "values": {"refractive_index_at_long_wavelengths": 1.93, "electronic_permittivity": 3.71, "refractive_index_at_589_nm": 2.02, "refractive_index_at_589_nm_by_polarisation": {"across c": 2.01, "along c": 2.04}, "birefringence_at_long_wavelengths": 0.027, "birefringence_at_589_nm": 0.031, "abbe_number": 12, "onset_of_direct_absorption_at_1_per_μm_eV": 3.06, "onset_above_band_gap_eV": 0.07, "onset_of_direct_absorption_at_10_per_μm_eV": 3.99, "direct_absorption_at_589_nm_per_μm": 0, "efficiency_of_an_ideal_solar_cell_0.5_μm_thick_by_direct_absorption_percent": 3.8}, "structure": {"cell": {"a": 4.776, "c": 7.732}, "sites": [["Rb", "1a", 0, 0, 0], ["K", "1b", 0.5, 0.5, 0.2994], ["Na", "2c", 0.5, 0, 0.6495], ["Se", "1a", 0, 0, 0.4359], ["Se", "1b", 0.5, 0.5, 0.8644]], "relaxed_in": "r²SCAN+rVV10", "starting_structure": "a calculated one from the Open Quantum Materials Database"}, "ground_state": {"method": "r²SCAN+rVV10", "program": "dft", "energy_above_hull_meV_per_atom": 9, "magnetic_order": "none"}, "notes_on_the_results": {"notes": ["Every transition is moved up by 0.39 eV, which makes the least direct gap 3.03 eV, as in HSE06. The band gap in HSE06 is 2.99 eV, and without phonons nothing is absorbed between the two.", "The transition across r²SCAN+rVV10's least direct gap, at Γ, is allowed: its Kane energy 2|p|²/m is 4.36 eV, as a mean over polarisations (6.5 across c and 0.00 along c). That is summed over the 2 transitions within about 0.03 eV of the lowest.", "Some polarisation reaches 1 per μm at 3.04 eV, and at 3.25 eV all of them do, a spread of 0.20 eV. By axis, it is first reached at 3.04 eV across c and 3.25 eV along c.", "Up to 10 eV, the mean ε₂, smoothed by 0.1 eV, has peaks of 7.7 at 5.5 eV and 5.6 at 6.5 eV.", "Sunlight (AM1.5G) offers 1.9 mA/cm² above the band gap of 2.99 eV, of which a film 500 nm thick on a mirror, with no reflection at its front, absorbs 1.5. With only the radiative loss of a perfect absorber with that gap, a film's efficiency would be 3.8%.", "Spin–orbit coupling, which is left out, narrows the least direct gap by 0.12 eV, and may move the onsets by as much."]}, "run_times": {"this_property": ["HSE06 single point with band energies (6 atoms, 75 k-points, bands at 4 k-points): 16 s on 16 vCPUs (Intel Xeon).", "r²SCAN+rVV10 single point with independent-particle optics (6 atoms, 96 k-points, 48-point k-mesh for the optics, 66 bands, k·p interpolation between the k-points): 24 s on 4 vCPUs (Intel Xeon).", "r²SCAN+rVV10 single point with independent-particle optics (6 atoms, 96 k-points, 1 k-point for the optics, 14 empty bands): 15 s on 4 vCPUs (Intel Xeon).", "Together these used 6.9 vCPU-minutes."]}}